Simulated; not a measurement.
{"formula": "Au8In2Al3", "space_group": "Cmmm", "property": "electric field gradients and quadrupole couplings", "method": {"name": "r²SCAN", "program": "dft", "known_error": "These runs use's own PAW data, which differ from the ground state's."}, "notes": ["The gradients are for atoms at rest. Vzz is the tensor's principal value of largest size. A coupling is the size of eQVzz/h, for the isotope's tabulated quadrupole moment Q (Stone, IAEA, INDC(NDS)-0833, 2021). A site's number counts its element's sites in the structure's order.", "Spin–orbit coupling is left out, which can move the gradients at and beside Au and In. In our tests it moved some heavy elements' by next to nothing, and Bi's in Bi₂Se₃ by over half."], "caution": "Some of these results are doubtful; see the notes after them.", "structure": {"cell": {"a": 8.36, "b": 14.053, "c": 4.291}, "sites": [["Au", "4i", 0, 0.1165, 0], ["Au", "4i", 0, 0.386, 0], ["Au", "8q", 0.2399, 0.1093, 0.5], ["In", "4j", 0, 0.2515, 0.5], ["Al", "2c", 0.5, 0, 0.5], ["Al", "4g", 0.2392, 0, 0]], "relaxed_in": "r²SCAN", "starting_structure": "a calculated one from the Alexandria database"}, "values": {"sites": {"Au1": {"Vzz_1e21_V_per_m2": 12.3, "asymmetry": 0.04, "Vzz_axis": "along b", "isotope": "197Au", "quadrupole_coupling_size_MHz": 163, "highest_NQR_line_MHz": 81.6}, "Au2": {"Vzz_1e21_V_per_m2": -6.1, "asymmetry": 0.37, "Vzz_axis": "along c", "isotope": "197Au", "quadrupole_coupling_size_MHz": 80.6, "highest_NQR_line_MHz": 41.2}, "Au3": {"Vzz_1e21_V_per_m2": 8.26, "asymmetry": 0.08, "Vzz_axis": "at 58° to its shortest bond (to Al)", "isotope": "197Au", "quadrupole_coupling_size_MHz": 109, "highest_NQR_line_MHz": 54.7}, "In": {"Vzz_1e21_V_per_m2": -4.55, "asymmetry": 0.7, "isotope": "115In", "quadrupole_coupling_size_MHz": 84.9, "highest_NQR_line_MHz": 13.6}, "Al1": {"Vzz_1e21_V_per_m2": 0.92, "asymmetry": 0.51, "isotope": "27Al", "quadrupole_coupling_size_MHz": 3.28, "highest_NQR_line_MHz": 0.94}, "Al2": {"Vzz_1e21_V_per_m2": 0.53, "asymmetry": 0.85, "isotope": "27Al", "quadrupole_coupling_size_MHz": 1.88, "highest_NQR_line_MHz": 0.509}}}, "ground_state": {"method": "r²SCAN", "program": "dft", "energy_above_hull_meV_per_atom": 71, "magnetic_order": "none"}, "notes_on_the_results": {"notes": ["At Au1, a coarser mesh of k-points changes the gradient by 9%.", "At Au2, a coarser mesh of k-points changes the gradient by 15%.", "By Löwdin's projections in the DFT code, Au1's d orbitals hold 9.67 electrons, and dxy + dx²−y² − (dxz + dyz)/2 − dz² is −0.01, with z along the axis of Vzz; Au2's d orbitals hold 9.63 electrons, and dxy + dx²−y² − (dxz + dyz)/2 − dz² is +0.03, with z along the axis of Vzz; Au3's d orbitals hold 9.65 electrons, and dxy + dx²−y² − (dxz + dyz)/2 − dz² is −0.04, with z along the axis of Vzz. These counts move charge from anions to cations, so they compare only between sites with like neighbours, and to about 0.03 electron. A positive imbalance makes Vzz more positive, but uneven p orbitals, which aren't counted, often outweigh it.", "The gradient at Au1, Au2 and Au3 is less sure than the known error says. Those of linear gold(I) were 11 to 38% too small, and those of square-planar gold(III) up to 1.9 mm/s off, most of all where the measured one is near zero.", "At In, Al1 and Al2, a coarser mesh of k-points may change the gradient by up to a quarter, or by 0.04 × 10²¹ V/m² where it is small.", "Where the asymmetry is near 1, Vzz's sign and axis say little."]}, "run_times": {"this_property": ["r²SCAN single point with electric field gradients (13 atoms, 792 k-points): 2.5 min on 4 vCPUs (Intel Xeon).", "r²SCAN single point with electric field gradients on a coarser k-mesh as a check (13 atoms, 360 k-points): 46 s on 4 vCPUs (Intel Xeon).", "r²SCAN single point (13 atoms, 360 k-points): 1.8 min on 16 vCPUs (Intel Xeon).", "Together these used 41 vCPU-minutes."]}}